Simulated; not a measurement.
{"formula": "Sc2AsSe", "space_group": "P6_3/mmc", "property": "barrier to an atom's migration", "of": {"atom": "Se", "mechanism": "vacancy", "path": "the easiest"}, "method": {"name": "r²SCAN in a supercell, on paths from nudged elastic bands in the learned potential PET-MAD", "program": "The DFT code, with UPET 0.3.1 and ASE 3.30 for the paths", "known_error": ""}, "notes": ["The barrier is the least energy, above the lowest form of one isolated vacancy, at which the hops that were found join into an endless path. The energy to make the vacancy, its binding to other defects, and zero-point motion are left out.", "The supercell has 72 atoms and repeats every 11.5 Å, with the crystal's lattice held. The vacancy is neutral, since the crystal is a metal.", "The potential's own figures and the size corrections come from structures that the learned potential PET-MAD relaxed and DFT didn't. The potential was trained on r²SCAN.", "Each energy has its own size correction, for the strain between the defect and its periodic copies, which the potential finds in a cell of 216 atoms.", "The search follows a limited number of forms and hops, and can miss a lower path.", "Fixed settings of the search for hops, unless a run says otherwise: BFGS relaxes the defect's forms to 0.015 eV/Å or for 150 steps, whichever comes first. Each hop is first relaxed halfway along, in up to 5 of the roomiest ways past the atoms in between. Only hops that may bear on a barrier, and a few more, get a band, by one of those ways. Another way gets one only if its middle lies below that band's top, so a lower way can be missed. A band starts with 5 to 9 images between its ends, and has springs of 1 eV/Å² and the improved tangent. FIRE moves it to 0.3 eV/Å or for 25 steps, and then, with its top image climbing and looser limits for the others, to 0.04 eV/Å or for 80 steps. A band that passes a resting place is split there. A top image that hasn't settled is then moved on its own, by BFGS. A hop is given up if its ends relax to other places, if over 0.12 eV/Å is left on its top image, or if an atom jumps over 2.2 Å between images. In a larger cell BFGS relaxes each form and saddle to 0.01 eV/Å or for 110 steps, with a saddle kept from moving along its unstable mode, or along its band if none is found. It counts as lost there if its fastest atom's distance to one of its 4 nearest neighbours changes by over 0.3 Å. Any band still running 120 minutes into the search is stopped, and so is any relaxation at 180 minutes.", "Fixed settings of the denser bands in PET-MAD: up to 12 hops that still have no saddle, and may decide the easiest path or the barrier that was asked for, get such bands from two starts, and keep the lower. Those have 7 to 35 images between their ends, whatever number the run has set, and springs of 5 eV/Å². FIRE moves them whole for up to 250 steps, and only then do their top images climb, by BFGS. They are given up 220 minutes into the search, and in this potential the search's other two limits on time are 180 minutes longer than usual.", "Fixed settings of DFT's correction of a hop: it takes up to 10 quasi-Newton steps, which start from the potential's force constants and move no atom over 0.2 Å. They end once the next is predicted to change the energy by under 0.02 eV, or 0.06 after the last that is allowed, and that change is added. A saddle whose first forces reach 0.15 eV/Å (rms) is also tested by a step off it, if any step is left."], "values": {"barrier_eV": 2.46, "path_crosses_the_crystal": "in the ab plane", "hops_calculated_in_DFT": [{"between": "two Se sites", "length_Å": 3.84, "direction": "along a", "saddle_above_the_lowest_form_eV": 2.46}], "neighbours_of_the_moving_atom": {"at_the_limiting_saddle": "6 Sc at 2.58 to 3.01 Å and 2 As at 3.37 Å", "nearest_other_atom_there": "Se at 3.04 Å", "nearest_Sc_there_had_they_not_moved": "2.41 to 3.07 Å", "nearest_Sc_when_it_is_on_its_lattice_site": "6 at 2.82 Å"}, "size_correction_in_the_barrier_eV": -0.03, "by_the_learned_potential_alone": {"barrier_eV": 2.01, "energies_along_the_limiting_hop_without_size_correction_eV": [0.0, 0.52, 1.37, 1.88, 2.04, 1.88, 1.35, 0.51, 0.0], "limiting_hop_bows_by_Å": 0.6}}, "structure": {"cell": {"a": 3.843, "c": 12.899}, "sites": [["Sc", "4f", "1/3", "2/3", 0.6156], ["As", "2a", 0, 0, 0], ["Se", "2c", "1/3", "2/3", 0.25]], "relaxed_in": "r²SCAN", "starting_structure": "a calculated one from the Alexandria database"}, "ground_state": {"method": "r²SCAN", "program": "dft", "energy_above_hull_meV_per_atom": 0, "magnetic_order": "none"}, "notes_on_the_results": {"notes": ["For the vacancy, DFT's energy is that of a structure which the potential relaxed and DFT didn't, since DFT's forces on it were already small.", "On the potential's vacancy and saddle, r²SCAN found forces of 0.06 eV/Å (rms). Relaxing the saddle in r²SCAN moved atoms by up to 0.03 Å. That took 1 step for the saddle.", "No barrier is given for all three directions, since Se's sites don't join up in all three directions by hops of up to 6.3 Å, the longest that the search follows.", "In the supercell the potential has 2.04 eV for the saddle that limits its own easiest path, and on the same structures, with no atom moved, a second potential, PET-OMat, has 2.08 eV."]}, "run_times": {"this_property": ["The learned potential PET-MAD, relaxations and nudged elastic bands for a vacancy's hops, then single points of the smaller cell in PET-OMat (71 atoms, at least 1 path, minima and saddles relaxed again with 215 atoms): 2.0 min on 16 vCPUs (AMD EPYC).", "The learned potential PET-MAD, finite-difference Hessian to precondition DFT's steps, 2 runs (71 atoms): 81 s each on 4 vCPUs (AMD EPYC).", "r²SCAN single point, 3 runs (71 atoms, 4×4×4 k-mesh): 71 s to 2.3 min each on 16 vCPUs (AMD EPYC), summing to 5.5 min.", "Together these used 2.2 vCPU-hours."]}}